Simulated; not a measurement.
{"formula": "C17H11MnN5S2", "space_group": "C2/c", "property": "orbital make-up of the electronic states", "method": {"name": "r²SCAN+rVV10, with Löwdin's projections of the states", "program": "our DFT code", "known_error": "In our tests on 61 crystals, our DFT code and VASP agreed within 0.05 eV on a centre and 1 point on a share nine times in ten, but another choice of orbitals often changes a share by 10 to 60% of itself, and typically moves a centre by 0.1 eV, or by 0.3 for an early metal's d and 0.7 for a metal's p."}, "notes": ["Our DFT code projects the states on free atoms' orbitals, made orthogonal by Löwdin's method, and our own script averages over energy, so counts and shares are approximate.", "A shell's centre is the mean energy of the middle 80% of its filled states, over all its element's atoms, and its marks are the means around their 10% and 90% points. Its count includes its share of the bonds, so a formally empty shell has one too.", "What a shell has below the lowest energy that is counted, as in the 2s bands of N, O and F, is left out, so its count can be short.", "Energies are from the valence-band top, and states are counted down to −12 eV. A shell may have gaps between its marks, so its centre is a mean and needn't be a level. Weight in a distant band can pull a mark far out, and the centre too.", "The shares of the highest filled and the lowest empty state are means over any states that are degenerate with them. Those within 0.3 eV can differ, since a flatter band nearby can outweigh that state.", "The rest of the states lies in shells that aren't named, such as most elements' outer s, or in no orbital, as between the atoms. Most metals' empty p shells aren't projected on, so their neighbours' counts and shares take in part of that weight.", "The remaining notes are on the crystal's structure and ground state.", "Without a U, the gap in r²SCAN+rVV10 of a compound with moments on an open d shell can be several times too narrow.", "r²SCAN+rVV10 can choose the wrong magnetic order, or give one to a crystal that really has none."], "caution": "The crystal's structure or ground state is in some doubt; see the notes after the results.", "values": {"filled_shells": {"Mn 3d": {"electrons_per_atom": 5.2, "centre_eV": -2.1, "lower_mark_eV": -5.3, "upper_mark_eV": -0.3}, "C 2p": {"electrons_per_atom": 2.5, "centre_eV": -5.8, "lower_mark_eV": -9.3, "upper_mark_eV": -2.7}, "N 2p": {"electrons_per_atom": 3.6, "centre_eV": -4.97, "lower_mark_eV": -8.4, "upper_mark_eV": -1.6}, "H 1s": {"electrons_per_atom": 0.6, "centre_eV": -6.84, "lower_mark_eV": -9.7, "upper_mark_eV": -4.4}, "S 3p": {"electrons_per_atom": 4.3, "centre_eV": -2.65, "lower_mark_eV": -6.4, "upper_mark_eV": -1.0}}, "shares_within_0.3_eV_of_the_valence_band_top_percent": {"Mn 3d": 57, "N 2p": 25, "C 2p": 5, "H 1s": 2, "S 3p": 1, "the rest": 10}, "shares_within_0.3_eV_of_the_conduction_band_bottom_percent": {"C 2p": 62, "N 2p": 27, "Mn 3d": 5, "S 3p": 1, "the rest": 5}, "shares_of_the_highest_filled_state_percent": {"Mn 3d": 56, "N 2p": 25, "C 2p": 5, "S 3p": 2, "H 1s": 1, "the rest": 10}, "shares_of_the_lowest_empty_state_percent": {"C 2p": 60, "N 2p": 28, "Mn 3d": 5, "the rest": 5}, "other_spins_edge_below_the_valence_band_top_eV": 1.14, "other_spins_edge_above_the_conduction_band_bottom_eV": 0.28, "top_and_bottom_have_opposite_spins": true}, "structure": {"cell": {"a": 13.15, "b": 9.478, "c": 14.428, "beta": 111.81}, "sites": [["Mn", "4e", 0, 0.1543, 0.25], ["C", "4e", 0, 0.6357, 0.25], ["C", "8f", 0.0462, 0.1442, 0.8363], ["C", "8f", 0.0469, 0.2911, 0.8392], ["C", "8f", 0.0934, 0.0535, 0.9252], ["C", "8f", 0.1213, 0.1758, 0.4836], ["C", "8f", 0.132, 0.3728, 0.1738], ["C", "8f", 0.1454, 0.1064, 0.0212], ["C", "8f", 0.1739, 0.1314, 0.5815], ["C", "8f", 0.1865, 0.0126, 0.1002], ["N", "4e", 0, 0.9257, 0.25], ["N", "8f", 0.0825, 0.0861, 0.4073], ["N", "8f", 0.1028, 0.2874, 0.2182], ["H", "4e", 0, 0.5214, 0.25], ["H", "8f", 0.0823, 0.3478, 0.9091], ["H", "8f", 0.1086, 0.2871, 0.4652], ["H", "8f", 0.1541, 0.219, 0.0343], ["H", "8f", 0.2042, 0.2082, 0.641], ["H", "8f", 0.2269, 0.0517, 0.1758], ["S", "8f", 0.174, 0.4883, 0.1144]], "relaxed_in": "r²SCAN+rVV10", "starting_structure": "a measured one from the Crystallography Open Database"}, "ground_state": {"method": "r²SCAN+rVV10", "program": "our DFT code", "energy_above_hull_meV_per_atom": 212, "magnetic_order": "ferromagnetic", "kind_of_order_is_decided_in_this_method": false}, "notes_on_the_results": {"notes": ["The remaining notes are on the crystal's structure and ground state.", "Its volume ends 7% smaller than in the measured structure from which it began. The calculation leaves out thermal and zero-point expansion.", "The magnetic order is undecided, since the lowest states are too close to rank with confidence. The spins lie 7.8 Å or more apart and hardly couple, so they would be paramagnetic at all but the lowest temperatures.", "The gap depends on the order: in r²SCAN+rVV10 and on the same k-points, another state, with opposed spins and no net moment, has a gap that is 0.14 eV wider."]}, "run_times": {"this_property": ["Our DFT code, r²SCAN+rVV10 single point with density of states (72 atoms, 4×4×4 k-mesh, 8×8×8 k-mesh for the density of states, spin-polarised): 18 min on 16 vCPUs (Intel Xeon)."]}}